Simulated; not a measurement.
{"formula": "TiMnP", "space_group": "P-62m", "property": "orbital make-up of the electronic states", "method": {"name": "r²SCAN, with Löwdin's projections of the states", "program": "our DFT code", "known_error": "In our tests on 61 crystals, our DFT code and VASP agreed within 0.05 eV on a centre and 1 point on a share nine times in ten, but another choice of orbitals often changes a share by 10 to 60% of itself, and typically moves a centre by 0.1 eV, or by 0.3 for an early metal's d and 0.7 for a metal's p."}, "notes": ["Our DFT code projects the states on free atoms' orbitals, made orthogonal by Löwdin's method, and our own script averages over energy, so counts and shares are approximate.", "A shell's centre is the mean energy of the middle 80% of its filled states, over all its element's atoms, and its marks are the means around their 10% and 90% points. Its count includes its share of the bonds, so a formally empty shell has one too.", "Energies are from the Fermi level, and states are counted down to −12 eV, or −17 for Ti 3d and P 3p. A shell may have gaps between its marks, so its centre is a mean and needn't be a level. Weight in a distant band can pull a mark far out, and the centre too.", "Densities of states are of both spins, and are converged to about 5%, except beside narrow peaks and in dips. Those at the Fermi level are averaged over about 0.1 eV, so beside a steep edge they take in its tail.", "The rest of the states lies in shells that aren't named, such as most elements' outer s, or in no orbital, as between the atoms. Most metals' empty p shells aren't projected on, so their neighbours' counts and shares take in part of that weight.", "The remaining notes are on the crystal's structure and ground state.", "r²SCAN can give a metal moments that are too large, or that the real one lacks, and can choose the wrong order."], "caution": "The crystal's structure or ground state is in some doubt; see the notes after the results.", "structure": {"cell": {"a": 6.261, "c": 3.424}, "sites": [["Ti", "3f", 0.411, 0, 0], ["Mn", "3g", 0.7501, 0, 0.5], ["P", "1a", 0, 0, 0], ["P", "2d", "1/3", "2/3", 0.5]], "relaxed_in": "r²SCAN", "starting_structure": "a calculated one from the Materials Project"}, "values": {"filled_shells": {"Ti 3d": {"electrons_per_atom": 3.1, "centre_eV": -2.29, "lower_mark_eV": -6.3, "upper_mark_eV": -0.4}, "Mn 3d": {"electrons_per_atom": 5.9, "centre_eV": -2.29, "lower_mark_eV": -5.0, "upper_mark_eV": -0.5}, "P 3p": {"electrons_per_atom": 3.9, "centre_eV": -4.93, "lower_mark_eV": -6.7, "upper_mark_eV": -2.6}}, "states_at_the_fermi_level_per_eV_per_atom": 0.49, "mean_states_per_eV_per_atom_in_ranges_from_the_fermi_level": {"−1.5 to 0 eV": 0.72, "−0.3 to 0 eV": 0.69, "0 to 0.3 eV": 0.47, "0 to 1.5 eV": 0.64}, "shares_at_the_fermi_level_percent": {"Mn 3d": 47, "Ti 3d": 42, "P 3p": 5, "the rest": 7}, "states_at_the_fermi_level_per_eV_per_atom_of_its_element": {"Ti 3d": 0.61, "Mn 3d": 0.69, "P 3p": 0.067}}, "ground_state": {"method": "r²SCAN", "program": "our DFT code", "energy_above_hull_meV_per_atom": 34, "magnetic_order": "ferrimagnetic"}, "notes_on_the_results": {"notes": ["Within 1.5 eV of the Fermi level the density of states, per eV and atom and averaged over about 0.1 eV, is highest (1.08) at the upper end of that range. Within 1.5 eV of the Fermi level it is lowest (0.42) at +0.50 eV.", "The remaining notes are on the crystal's structure and ground state.", "The crystal lies 34 meV per atom above another structure of this formula, one built by analogy with a form of TiVP, in space group Pnma.", "A non-collinear magnetic order, of which none was calculated, is likely to be lower.", "In its magnetic order, a distortion shifts atoms by up to 0.01 Å, which is averaged out in the structure that is given."]}, "run_times": {"this_property": ["Our DFT code, r²SCAN single point with density of states (9 atoms, 490 k-points, 2,736-point k-mesh for the density of states, spin-polarised): 89 s on 16 vCPUs (AMD EPYC)."]}}